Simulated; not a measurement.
{"formula": "CaScNpO6", "space_group": "P-31c", "property": "Mössbauer parameters", "of": {"nucleus": "237Np"}, "method": {"name": "r²SCAN", "program": "dft", "known_error": "In our tests its isomer shifts missed 6 measured ones by 6 mm/s on average, of a range of 92."}, "notes": ["The parameters are for atoms at rest. They are calculated with harder PAW data than usual. Velocities are for the γ ray of 59.54 keV. The coupling is eQVzz, for the ground level's tabulated quadrupole moment Q of +3886 mb (Stone, IAEA, INDC(NDS)-0833, 2021).", "The isomer shift is against NpAl₂, from the density at the nucleus by a straight line that is fitted to the measured shifts of 6 sites. So few sites, of which only one is in a metal, make the known error itself unsure. The one of Np(VI) was missed by 16 mm/s when it was left out of the fit. We haven't compared this nucleus's calculated couplings with measured ones.", "Spin–orbit coupling is left out, which can move the gradients at and beside Np. In our tests it moved some heavy elements' by next to nothing, and Bi's in Bi₂Se₃ by over half.", "The remaining notes are on the crystal's structure and ground state.", "Where empty 5f levels set the gap, that in r²SCAN can be far narrower than a hybrid functional's, and we haven't tested it against measurement.", "With spin–orbit coupling a gap in r²SCAN is usually too narrow, so it needn't be nearer the real one than the gap without."], "structure": {"cell": {"a": 5.515, "c": 9.615}, "sites": [["Ca", "2b", 0, 0, 0], ["Sc", "2c", "1/3", "2/3", 0.25], ["Np", "2d", "2/3", "1/3", 0.25], ["O", "12i", 0.0126, 0.3678, 0.6402]], "relaxed_in": "r²SCAN", "starting_structure": "a calculated one from the Alexandria database"}, "values": {"sites": {"Np": {"isomer_shift_mm_per_s": -82, "quadrupole_coupling_mm_per_s": 65.37, "Vzz_1e21_V_per_m2": 33.4, "asymmetry": 0, "Vzz_axis": "along c"}}}, "ground_state": {"method": "r²SCAN", "program": "dft", "energy_above_hull_meV_per_atom": 72, "magnetic_order": "none"}, "run_times": {"this_property": ["r²SCAN single point with electric field gradients (18 atoms, 196 k-points, 800 eV cutoff): 74 s on 4 vCPUs (Intel Xeon)."]}}